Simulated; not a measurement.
{"formula": "Cs4Cu6S5", "space_group": "P31m", "property": "refractive index and optical absorption", "method": {"name": "r²SCAN+rVV10 by independent particles, moved to HSE06's gap, without excitons, local fields, phonons or spin–orbit coupling", "program": "dft", "known_error": "In our tests on 54 crystals with direct gaps over 1.2 eV, it missed the refractive index measured below the gap by 3% on average, while Abbe numbers were about a quarter too high, and absorption near the edge was often only half the measured."}, "notes": ["The onsets share the error of HSE06's gap. In our tests on 80 compounds of Cu or Ag, HSE06 missed the measured gap by 0.35 eV on average, and was usually too narrow.", "The remaining notes are on the crystal's structure and ground state.", "r²SCAN+rVV10 puts Cu's and Ag's filled d levels too high, so such a compound's gap is typically 0.6 to 1.1 eV too narrow, and can close."], "caution": "The crystal's structure or ground state is in some doubt; see the notes after the results.", "values": {"refractive_index_at_long_wavelengths": 2.03, "electronic_permittivity": 4.11, "refractive_index_at_589_nm": 2.15, "refractive_index_at_589_nm_by_polarisation": {"across c": 2.21, "along c": 2.02}, "birefringence_at_long_wavelengths": 0.123, "birefringence_at_589_nm": 0.192, "abbe_number": 9.9, "onset_of_direct_absorption_at_1_per_μm_eV": 3.17, "onset_above_band_gap_eV": 0.22, "onset_of_direct_absorption_at_10_per_μm_eV": 3.35, "direct_absorption_at_589_nm_per_μm": 0, "efficiency_of_an_ideal_solar_cell_0.5_μm_thick_by_direct_absorption_percent": 2.7}, "structure": {"cell": {"a": 9.082, "c": 6.447}, "sites": [["Cs", "1a", 0, 0, 0], ["Cs", "3c", 0.3665, 0, 0.424], ["Cu", "6d", 0.1678, 0.6777, 0.8906], ["S", "2b", "1/3", "2/3", 0.1213], ["S", "3c", 0.7005, 0, 0.6775]], "relaxed_in": "r²SCAN+rVV10", "starting_structure": "a guess, made by putting other elements into another crystal's structure, and relaxing or resizing it with learned potentials"}, "ground_state": {"method": "r²SCAN+rVV10", "program": "dft", "energy_above_hull_meV_per_atom": 33, "magnetic_order": "none"}, "notes_on_the_results": {"notes": ["Every transition is moved up by 1.00 eV, which makes the least direct gap 3.15 eV, as in HSE06. The band gap in HSE06 is 2.95 eV, and without phonons nothing is absorbed between the two.", "The transition across r²SCAN+rVV10's least direct gap, at M, is weak: its Kane energy 2|p|²/m is 0.24 eV, as a mean over polarisations (0.36 across c and 0.00 along c). No transition at that point up to 3.0 eV higher has a mean Kane energy of 1 eV.", "Some polarisation reaches 1 per μm at 3.16 eV, and at 3.49 eV all of them do, a spread of 0.33 eV. By axis, it is first reached at 3.16 eV across c and 3.49 eV along c.", "Up to 10 eV, the mean ε₂, smoothed by 0.1 eV, has peaks of 3.7 at 3.9 eV, 3.8 at 5.3 eV, 3.6 at 8.1 eV and 3.6 at 9.2 eV.", "Sunlight (AM1.5G) offers 2.1 mA/cm² above the band gap of 2.95 eV, of which a film 500 nm thick on a mirror, with no reflection at its front, absorbs 1.1 by direct transitions. With only the radiative loss of a perfect absorber with that gap, a film's efficiency would be 2.7%.", "The remaining notes are on the crystal's structure and ground state.", "The crystal's relaxation moved far from the starting structure."]}, "run_times": {"this_property": ["HSE06 single point (15 atoms, 24 k-points): 29 s on 16 vCPUs (Intel Xeon).", "r²SCAN+rVV10 single point with independent-particle optics (15 atoms, 45 k-points, 171 bands, k·p interpolation between the k-points): 1.9 min on 4 vCPUs (Intel Xeon).", "r²SCAN+rVV10 single point with independent-particle optics (15 atoms, 45 k-points, 1 k-point for the optics, 29 empty bands): 78 s on 4 vCPUs (Intel Xeon).", "Together these used 20 vCPU-minutes."]}}